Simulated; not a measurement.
{"formula": "Ag2InGaSe4", "space_group": "I-4", "property": "Seebeck coefficient against doping and temperature", "of": {"carriers": "electrons"}, "method": {"name": "Boltzmann equation at a constant relaxation time, on HSE06's bands with spin–orbit coupling, as our own script fitted them to its levels and r²SCAN's", "program": "The DFT code and BoltzTraP2 26.3.1", "known_error": "In our tests on 16 doped crystals with gaps under 1 eV in r²SCAN, it missed 66 measured coefficients by 20 μV/K in the median, and nine in ten by under 70."}, "notes": ["BoltzTraP2 interpolated the bands from 227 k-points that symmetry leaves distinct, and misses further points near the edges by about 2 meV.", "Each mass is that of one parabolic band with as many electrons and the same conductivity or Seebeck coefficient.", "The values without an axis are for grains of all orientations side by side.", "While one sign of carrier conducts, the coefficient depends on how the relaxation time changes with energy, and not on its length. The second set of values has scattering in proportion to the density of states, which in doped crystals missed measurements by more, nearly always falling short, and sometimes had the wrong sign.", "The highest power factor is sought among the dopings of 10¹⁷ to 10²¹ per cm³ that give the coefficient the carriers' own sign, and leave the Fermi level within 0.5 eV of the gap.", "Doping only moves the Fermi level in the static crystal's bands, which is crude at 10²¹ per cm³. Phonon drag and polarons are left out, and whether the crystal can be so doped or so heated isn't calculated.", "The remaining notes are on the crystal's structure and ground state.", "r²SCAN+rVV10 puts Cu's and Ag's filled d levels too high, so such a compound's gap is typically 0.6 to 1.1 eV too narrow, and can close."], "caution": "Some of these results are doubtful; see the notes after them.", "values": {"net_doping_per_cm3": [1e+18, 1e+19, 1e+20, 1e+21], "seebeck_coefficient_microvolt_per_K": {"300 K": [-218, -75, -21, null], "600 K": [-309, -136, -43, null], "900 K": [-366, -183, -64, null]}, "seebeck_coefficient_with_scattering_by_density_of_states_microvolt_per_K": {"300 K": [-167, -41, -3, null], "600 K": [-250, -85, -7, null], "900 K": [-302, -122, -13, null]}, "seebeck_coefficient_by_axis_microvolt_per_K": {"a": {"300 K": [-218, -75, -21, null], "600 K": [-309, -136, -43, null], "900 K": [-366, -183, -64, null]}, "c": {"300 K": [-218, -75, -21, null], "600 K": [-308, -135, -42, null], "900 K": [-365, -182, -63, null]}}, "conductivity_over_relaxation_time_1e18_per_ohm_m_s": {"300 K": [0.23, 2.1, 13, null], "600 K": [0.21, 1.9, 13, null], "900 K": [0.19, 1.8, 13, null]}, "conductivity_over_relaxation_time_by_axis_1e18_per_ohm_m_s": {"a": {"300 K": [0.23, 2.0, 13, null], "600 K": [0.21, 1.9, 13, null], "900 K": [0.19, 1.8, 13, null]}, "c": {"300 K": [0.24, 2.1, 13, null], "600 K": [0.22, 2.0, 13, null], "900 K": [0.2, 1.9, 13, null]}}, "undoped_seebeck_coefficient_microvolt_per_K": {"600 K": -710, "900 K": -486}, "undoped_seebeck_coefficient_with_scattering_by_density_of_states_microvolt_per_K": {"600 K": -964, "900 K": -637}, "undoped_seebeck_coefficient_by_axis_microvolt_per_K": {"a": {"600 K": -724, "900 K": -489}, "c": {"600 K": -684, "900 K": -479}}, "undoped_conductivity_over_relaxation_time_1e18_per_ohm_m_s": {"600 K": 4.8e-05, "900 K": 0.0041}, "undoped_conductivity_over_relaxation_time_by_axis_1e18_per_ohm_m_s": {"a": {"600 K": 4.7e-05, "900 K": 0.004}, "c": {"600 K": 5e-05, "900 K": 0.0042}}, "undoped_carriers_of_each_sign_per_cm3": {"600 K": 190000000000000.0, "900 K": 1.8e+16}, "fermi_level_above_the_conduction_band_bottom_eV": {"300 K": [0.01, 0.13, 0.5, null], "600 K": [-0.05, 0.11, 0.49, null], "900 K": [-0.13, 0.08, 0.47, null]}, "conductivity_mass_in_electron_masses": {"300 K": [0.12, 0.14, 0.21, null], "600 K": [0.13, 0.14, 0.22, null], "900 K": [0.15, 0.16, 0.22, null]}, "seebeck_mass_in_electron_masses": {"300 K": [0.11, 0.12, 0.15, null], "600 K": [0.12, 0.12, 0.15, null], "900 K": [0.12, 0.13, 0.16, null]}, "highest_power_factor_over_relaxation_time_1e10_W_per_m_K2_s": {"300 K": 1.3, "600 K": 3.6, "900 K": 6.4}, "doping_at_that_power_factor_per_cm3": {"300 K": 3e+18, "600 K": 1e+19, "900 K": 2e+19}, "seebeck_coefficient_at_that_power_factor_microvolt_per_K": {"300 K": -134, "600 K": -136, "900 K": -137}, "gap_of_these_bands_eV": 1.15}, "structure": {"cell": {"a": 6.048, "c": 11.377}, "sites": [["Ag", "2a", 0, 0, 0], ["Ag", "2c", 0, 0.5, 0.25], ["In", "2b", 0, 0, 0.5], ["Ga", "2d", 0, 0.5, 0.75], ["Se", "8g", 0.2316, 0.2643, 0.6312]], "relaxed_in": "r²SCAN+rVV10", "starting_structure": "a calculated one from the Materials Project"}, "ground_state": {"method": "r²SCAN+rVV10", "program": "dft", "energy_above_hull_meV_per_atom": 1, "magnetic_order": "none"}, "notes_on_the_results": {"notes": ["The bands are r²SCAN's, corrected by a fit to HSE06's own levels at 35 k-points. Near the edges the fit misses a point that is left out of it by about 3 meV, on average.", "The bands have a gap of 1.15 eV, against a gap of 0.60 eV in r²SCAN with spin–orbit coupling.", "Within 0.3 eV of their bottom, the conduction bands have minima at Γ (one valley).", "The undoped values hang on the gap, and the coefficient above all on the assumption that electrons and holes have the same relaxation time. At 600 and 900 K they hold only for a perfect crystal, since a real one's defects can outnumber so few carriers. At 600 K the coefficient can be tens of μV/K off, since the sums count no state over 18 kT from the Fermi level. At 300 K the gap is too wide for the sums to give them.", "A null Seebeck coefficient at one doping is where the Fermi level would lie over 0.5 eV beyond the gap, which wasn't calculated."]}, "run_times": {"this_property": ["r²SCAN single point, 2 runs (8 atoms): 7 s (4×4×4 k-mesh) and 19 s (200 k-points) on 4 vCPUs (AMD EPYC).", "r²SCAN single point with band energies, 2 runs (8 atoms, 5×5×5 k-mesh): 12 s (bands at 3 k-points) and 23 s (bands at 97 k-points) on 4 vCPUs (AMD EPYC).", "r²SCAN+SOC single point with band energies, 7 runs (8 atoms, 5×5×5 k-mesh): from 14 s (bands at 4 k-points) to 58 s (bands at 105 k-points) on 16 vCPUs (AMD EPYC), summing to 3.2 min.", "Gaussian-process model of a hybrid's correction to the bands, 3 runs: 1 to 2 s each on 4 vCPUs (AMD EPYC), summing to 4 s.", "HSE06+SOC single point with band energies, 2 runs (8 atoms, 16 k-points, light settings): 3.3 min (bands at 12 k-points) and 3.9 min (bands at 18 k-points) on 16 vCPUs (AMD EPYC).", "BoltzTraP2, band interpolation and Boltzmann transport (8 atoms, 10 bands, 227 irreducible k-points): 8 s on 4 vCPUs (AMD EPYC).", "BoltzTraP2, band interpolation and search for valleys (8 atoms, 10 bands, 227 irreducible k-points): 8 s on 4 vCPUs (AMD EPYC).", "Together these used 2.9 vCPU-hours."]}}